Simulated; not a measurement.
{"formula": "C10H10ClCrNO3", "space_group": "P-1", "property": "band gap under pressure", "method": {"name": "r²SCAN+rVV10, from cells of slightly less and more volume with the shape and atoms relaxed, at 0 K", "program": "dft", "known_error": "In our tests of r²SCAN on nine mostly stiff crystals without moments, the gap's dE/d ln V was on average 1.0 eV from the measured one and its dE/dP 7 meV per GPa, though a soft crystal's error per GPa can be many times that."}, "notes": ["Its molecules, chains or layers are only weakly bound to one another, so the modulus, and any slope per GPa, is rough.", "The remaining notes are on the crystal's structure and ground state.", "In a crystal of molecules, the gap in r²SCAN+rVV10 was typically 35 to 45% narrower than by G₀W₀ in our tests."], "caution": "Some of these results are doubtful; see the notes after them.", "values": {"gap_slope_with_pressure_meV_per_GPa": -113, "gap_slope_with_log_volume_eV": 1.33, "least_direct_gap_slope_with_log_volume_eV": 1.5, "hydrostatic_bulk_modulus_GPa": 11.8}, "structure": {"cell": {"a": 6.54, "b": 7.843, "c": 11.403, "alpha": 106.2, "beta": 100.4, "gamma": 93.04}, "sites": [["N", "2i", 0.2055, 0.1421, 0.1578], ["H", "2i", 0.0553, 0.7035, 0.0625], ["H", "2i", 0.0867, 0.1679, 0.541], ["H", "2i", 0.1522, 0.634, 0.369], ["H", "2i", 0.2546, 0.1317, 0.9836], ["H", "2i", 0.271, 0.609, 0.9004], ["H", "2i", 0.2921, 0.076, 0.3774], ["H", "2i", 0.3295, 0.594, 0.6876], ["H", "2i", 0.3335, 0.0702, 0.1683], ["H", "2i", 0.3738, 0.7675, 0.4692], ["H", "2i", 0.3344, 0.5391, 0.4611], ["Cr", "2i", 0.393, 0.1805, 0.7689], ["C", "2i", 0.018, 0.7314, 0.9739], ["C", "2i", 0.0408, 0.1989, 0.4537], ["C", "2i", 0.0822, 0.7177, 0.7691], ["C", "2i", 0.0956, 0.1892, 0.2508], ["C", "2i", 0.1357, 0.6798, 0.8839], ["C", "2i", 0.1366, 0.7075, 0.5624], ["C", "2i", 0.1547, 0.1779, 0.0497], ["C", "2i", 0.1564, 0.1475, 0.3631], ["C", "2i", 0.1954, 0.6671, 0.6728], ["C", "2i", 0.2555, 0.6579, 0.4598], ["O", "2i", 0.1602, 0.2257, 0.7758], ["O", "2i", 0.4122, 0.0832, 0.6297], ["O", "2i", 0.4732, 0.0622, 0.8605], ["Cl", "2i", 0.4039, 0.5692, 0.1668]], "relaxed_in": "r²SCAN+rVV10", "starting_structure": "a measured one from the Crystallography Open Database"}, "ground_state": {"method": "r²SCAN+rVV10", "program": "dft", "energy_above_hull_meV_per_atom": 261, "band_gap_eV": 2.47, "magnetic_order": "none"}, "notes_on_the_results": {"notes": ["With 2% less and more volume (steps of 0.02 in ln V), and the shape and atoms relaxed, the pressure changes by +0.26 and −0.22 GPa, which is a bulk modulus of 11.8 GPa. Each 1% of volume changes a by 0.87%, b by 0.07% and c by 0.02%, and the angles too.", "The r²SCAN+rVV10 gap changes by −26 meV when squeezed and by +28 meV when stretched, so dE/d ln V is 1.33 eV and dE/dP is −112.8 meV per GPa.", "The least direct gap changes by −30 meV when squeezed and by +30 meV when stretched, so its dE/d ln V is 1.50 eV and its dE/dP is −127.1 meV per GPa.", "Its elastic constants didn't settle whether the structure is mechanically stable, and these results are for it with its symmetry kept.", "The remaining notes are on the crystal's structure and ground state.", "Its volume ends 7% smaller than in the measured structure from which it began. The calculation leaves out thermal and zero-point expansion."]}, "run_times": {"this_property": ["r²SCAN+rVV10 relaxation in a fixed cell, 11 runs (52 atoms, 72 k-points): from 32 s (1 step) to 3.2 min (10 steps) on 16 vCPUs (Intel Xeon), summing to 20 min.", "r²SCAN+rVV10 single point with band energies, 3 runs (52 atoms, 24 k-points, bands at 52 k-points): 22 to 41 s each on 16 vCPUs (Intel Xeon), summing to 89 s.", "Together these used 5.6 vCPU-hours."]}}